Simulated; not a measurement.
{"title": "GeH₃C₄H₉(g) → GeH₂C₄H₉* + H*, at two neighbouring rebonded atoms at a step's foot (bare Si and bare Si) on otherwise H-covered Si(001)-2×1 with rebonded SB steps", "sort": "dissociative adsorption", "process": "epitaxy on Si from the vapour, or its doping, pretreatment or contamination", "equation": "GeH₃C₄H₉(g) → GeH₂C₄H₉* + H*", "surface": "H-covered Si(001)-2×1 with rebonded SB steps: a strip of the top layer, three dimers long, that repeats every eight surface spacings. The steps cross its dimer rows, and the lower terrace's first atoms are bonded to their edges. Each dangling bond bears H, except at the reacting site. The site is two neighbouring rebonded atoms at a step's foot (Si and Si), which are bare. What it costs to uncover a site isn't counted. In the equation, * marks a group on the surface.", "molecules": ["isobutylgermane"], "series": [{"series": "dissociative adsorption, as the face changes (reaction: GeH₃C₄H₉(g) → GeH₂C₄H₉* + H*; crystal: Si; cover of the other sites: H)", "what_changes": "the face", "here": "(001)-2×1 with rebonded SB steps, at two neighbouring rebonded atoms at a step's foot (bare Si and bare Si)"}, {"series": "dissociative adsorption, as the reaction changes (crystal: Si; face: (001)-2×1 with rebonded SB steps; cover of the other sites: H; at two neighbouring rebonded atoms at a step's foot (bare Si and bare Si))", "what_changes": "the reaction", "here": "GeH₃C₄H₉(g) → GeH₂C₄H₉* + H*"}], "method": {"slab": "The slab has 7 atomic layers, and was built at the bulk's r²SCAN+rVV10 lattice constants. Its lowest two layers are held, as is the underside's ending of H. The top's reconstruction and cover were chosen, and weren't tested against others. For this record DFT relaxed all but the 128 held atoms of the slab's 294 (Si₂₀₄H₉₀), in a periodic cell of 15.37 by 30.75 Å at 90° (4.73 nm²) that is 27.5 Å high.", "dft": "Plane-wave PAW DFT in our DFT code, with a cutoff of 510 eV (around which the plane waves fade out), the single k-point (0.25, 0.25), Gaussian smearing of 0.02 eV and a dipole correction. Each gas is one molecule in a box, at the same cutoff. Structures were converged on r²SCAN+rVV10's own forces, to 0.03 eV/Å unless a doubt says otherwise, by our optimiser, in which a learned potential only chooses the next point. Each energy is then a single point with a search for lower electronic states, magnetic ones included. The values in HSE06-D3(BJ), rev-vdW-DF2 and RPBE are such single points on r²SCAN+rVV10's structures, and not those methods' own minima or saddles. RPBE has no dispersion term, so can put a state that dispersion binds, as it does a large adsorbed molecule, far too high.", "search": "Paths were searched with the potential PET-MAD (PET-MAD-S 1.6, learned from r²SCAN without spin), with D3(BJ) added. From 2 choices of reacting atoms it relaxed 112 poses with the bonds half made, tried to climb from 17 of them to saddles, and drove the bonds from 10 other starts, and found 9 paths, repeats included. 3 of the lowest paths were then tried in DFT. The record gives one that runs downhill from the gas if there is one, and otherwise the lowest, preferring those without side reactions. Each saddle has a negative curvature in DFT, and was followed down on both sides. A lower path, or another reaction altogether, may exist. Any barrier between the gas and the path's start wasn't searched for in DFT.", "zero_point_terms": "They are harmonic, from the vibrations of 14 atoms at and around the reacting bonds, with all the others held. Each is for r²SCAN+rVV10's own states, and needn't suit a method whose value is between others. None is given for a value whose free molecule isn't wholly among those atoms."}, "known_errors": ["This sort of step missed our check against measurements. Against 3 measured activation energies of hydrides' and HCl's sticking on Si(001) and Ge(001), with zero-point terms added and the lowest of our mechanisms for each, r²SCAN+rVV10 was off by 0.33 eV on average (98% of their mean size), and too low in each. On the same structures the error was 0.26 eV (77%) in HSE06-D3(BJ), 0.21 eV (62%) in rev-vdW-DF2, 0.19 eV (57%) in RPBE. An apparent activation energy of sticking is only a rough measure of the saddle's energy from the gas.", "In 94 random steps of this kind, a second search with two to four times the tries found a path more than 0.1 eV lower, or one with no barrier, in 6, where barriers averaged 1.0 eV. Six slower ones hadn't ended, and neither search can find a mechanism that wasn't among its routes.", "On our structures, mostly of non-metals, VASP's single points repeated 133 of r²SCAN+rVV10's barriers to 0.008 eV on average (1% of their mean size), and 159 reaction energies to 0.012 eV (1%). A finer k-mesh moved such values by under 0.01 eV on average (under 1%), and by 0.17 eV at most.", "Energies are electronic ones, extrapolated to no smearing, with no zero-point, thermal or entropy terms and no spin–orbit coupling. They hold for this slab and coverage, and the slab's size wasn't varied for this case."], "doubts": ["Some of these results are doubtful; see the notes after them."], "reacting_bonds": {"site_and_mechanism": "GeH₂C₄H₉ goes to a surface Si atom and H to the other", "bonds_to_form": ["Ge295–Si24", "H309–Si23"], "bonds_to_break": ["Ge295–H309"]}, "outcome": "One saddle was found on the path.", "values": [{"quantity": "barrier"}, {"quantity": "saddle's energy from the gas", "definition": "The energy of the saddle less that of the reactants apart. It's negative where the saddle lies below the gas's level.", "eV": {"r²SCAN+rVV10": -0.45, "HSE06-D3(BJ)": -0.59, "rev-vdW-DF2": -0.68, "RPBE": 0.05}, "agreement": "The slab's 3 methods with dispersion agree on the sign, and span 0.23 eV, or 51% of r²SCAN+rVV10's value. RPBE, without dispersion, has the opposite sign to r²SCAN+rVV10."}, {"quantity": "reverse barrier"}, {"quantity": "largest rise"}, {"quantity": "adsorption energy", "definition": "The energy of the adsorbed complex less that of the reactants apart. It's negative where the gas binds, before it reacts. Only places near the reacting sites were searched.", "eV": {"r²SCAN+rVV10": -0.6, "HSE06-D3(BJ)": -0.78, "rev-vdW-DF2": -0.82, "RPBE": 0.04}, "agreement": "The slab's 3 methods with dispersion agree on the sign, and span 0.22 eV, or 37% of r²SCAN+rVV10's value. RPBE, without dispersion, has the opposite sign to r²SCAN+rVV10."}, {"quantity": "reaction energy", "definition": "The energy of the path's end less that of the reactants apart. It's negative where the step releases energy. The product is the minimum in which this path ends, and may not be the lowest.", "eV": {"r²SCAN+rVV10": -2.82, "HSE06-D3(BJ)": -3.01, "rev-vdW-DF2": -2.82, "RPBE": -2.04}, "agreement": "The slab's 3 methods with dispersion agree on the sign, and span 0.19 eV, or 7% of r²SCAN+rVV10's value. RPBE, without dispersion, has the same sign as r²SCAN+rVV10."}], "notes": ["No rate is given, since the barrier or the vibrations that were calculated don't support one.", "HSE06-D3(BJ)'s values are less sure, since the program warned of the saddle (dispersion reference change)."], "states": {"about": "All of these are r²SCAN+rVV10's, unless a key names another method. An atom's number is its place in the cell, and a bonded neighbour is any atom within about 1.3 times the sum of the covalent radii, which at a saddle can be a mere contact. Energies count from the surface before the step, with any arriving gas far away. An imaginary wavenumber is from DFT's curvature along a direction that the optimiser's model gave, so its size is a lower limit. Stiff vibrations are the harmonic ones above 1300 cm⁻¹, of the atoms around the reacting bonds alone. Bader's charges are left out where their basins were doubtful, and on a slab with covalent bonds between like atoms, where their signs can mislead. Löwdin's are on another scale, and are too positive by the electrons that their orbitals miss, as their mean shows. Atoms' moments are Hirshfeld's. A slab's gap and edges are those of the whole thin slab at its k-points, surface states and underside included, so they aren't the material's own. Those points omit Γ, so they can overstate even the slab's gap, and serve only to compare states. Where a molecule has no bound empty level, its LUMO is a state of its box. The dipole is the whole cell's, and is positive where its positive end is on top.", "in_order": [{"state": "the surface before the step", "is": "a minimum", "bonded_neighbours_Å": {"Si23": "Si55 2.37, Si54 2.38, Si27 2.50", "Si24": "Si55 2.37, Si56 2.38, Si28 2.50"}, "loewdin_charges_e": {"Si23": 0.04, "Si24": 0.04, "mean of all atoms": 0.04}, "moments_muB": {"cell": 0.0, "Si24": 0.59, "Si23": -0.59}, "gap_eV": {"r²SCAN+rVV10": 1.2, "HSE06-D3(BJ)": 1.56}, "band_edges_from_the_vacuum_eV": {"r²SCAN+rVV10": {"highest_filled": -5.09, "lowest_empty": -3.89}, "HSE06-D3(BJ)": {"highest_filled": -5.27, "lowest_empty": -3.71}}, "dipole_e_Å": 0.45}, {"state": "the arriving gas", "is": "a molecule of GeC₄H₁₂", "lengths_Å": {"Ge295–H309": 1.53}, "stiff_vibrations_per_cm": [1446, 2127, 2136, 2138, 3015, 3064], "bonded_neighbours_Å": {"Ge295": "H311 1.53, H309 1.53, H310 1.53, C296 1.96", "H309": "Ge295 1.53"}, "loewdin_charges_e": {"Ge295": 0.52, "H309": -0.05, "mean of all atoms": 0.03}, "homo_lumo_gap_eV": {"r²SCAN+rVV10": 7.05, "HSE06-D3(BJ)": 7.29}}, {"state": "the adsorbed complex", "is": "a minimum off the path, the lowest that was found with the gas whole, which may lie at another site", "energy_eV": -0.6, "lengths_Å": {"Ge295–H309": 1.64, "H309–Si23": 1.7, "Ge295–Si23": 3.18}, "stiff_vibrations_per_cm": [1419, 1744, 2138, 2173, 3010, 3081], "bonded_neighbours_Å": {"Si23": "H309 1.70, Si55 2.36, Si54 2.38, Si27 2.51", "Ge295": "H310 1.52, H311 1.53, H309 1.64, C296 1.94", "H309": "Ge295 1.64, Si23 1.70"}, "loewdin_charges_e": {"Si23": 0.23, "Ge295": 0.67, "H309": -0.09, "mean of all atoms": 0.04}, "gap_eV": {"r²SCAN+rVV10": 0.94, "HSE06-D3(BJ)": 1.33}, "dipole_e_Å": 1.0}, {"state": "the path's start", "is": "a minimum", "energy_eV": -0.51, "lengths_Å": {"Ge295–Si24": 4.08, "H309–Si23": 1.7, "Ge295–H309": 1.64}}, {"state": "the saddle", "is": "a saddle", "energy_eV": -0.45, "lengths_Å": {"Ge295–Si24": 3.49, "H309–Si23": 1.71, "Ge295–H309": 1.7}, "angles_deg": {"H309–Ge295–Si24": 67, "Ge295–H309–Si23": 172}, "imaginary_wavenumber_per_cm": 31, "stiff_vibrations_per_cm": [1430, 1518, 2094, 2149, 3016, 3067], "bonded_neighbours_Å": {"Si23": "H309 1.71, Si55 2.35, Si54 2.40, Si27 2.50", "Si24": "Si55 2.38, Si56 2.44, Si28 2.57", "Ge295": "H310 1.52, H311 1.54, H309 1.70, C296 1.95", "H309": "Ge295 1.70, Si23 1.71"}, "loewdin_charges_e": {"Si23": 0.21, "Si24": -0.17, "Ge295": 0.58, "H309": -0.09, "mean of all atoms": 0.04}, "gap_eV": {"r²SCAN+rVV10": 1.01, "HSE06-D3(BJ)": 1.36}, "dipole_e_Å": 0.83}, {"state": "the path's end", "is": "a minimum", "energy_eV": -2.82, "lengths_Å": {"Ge295–Si24": 2.39, "H309–Si23": 1.49, "Ge295–H309": 3.85}, "stiff_vibrations_per_cm": [1437, 2093, 2103, 2162, 3005, 3053], "bonded_neighbours_Å": {"Si23": "H309 1.49, Si55 2.39, Si54 2.40, Si27 2.51", "Si24": "Ge295 2.39, Si55 2.39, Si56 2.40, Si28 2.52", "Ge295": "H311 1.53, H310 1.53, C296 1.96, Si24 2.39", "H309": "Si23 1.49"}, "loewdin_charges_e": {"Si23": 0.17, "Si24": 0.04, "Ge295": 0.4, "H309": -0.05, "mean of all atoms": 0.04}, "gap_eV": {"r²SCAN+rVV10": 1.42, "HSE06-D3(BJ)": 1.85}, "dipole_e_Å": 0.59}]}, "structures": {"about": "Positions in Å of the reacting groups and the atoms that hold them, with the vacuum along +z. The slab is periodic in its plane, so two bonded atoms may be printed a cell apart. The minima and saddles are r²SCAN+rVV10's.", "the path's start": "Si23 7.76 10.69 13.45; Si24 11.53 10.50 14.07; Si27 7.75 13.19 13.54; Si28 11.47 13.06 13.61; Si54 5.73 9.85 12.53; Si55 9.77 9.84 12.54; Si56 13.37 9.89 12.60; Ge295 8.35 9.92 16.55; C296 9.40 11.49 17.01; C297 10.60 11.11 17.87; C298 11.51 12.33 18.05; H299 12.38 12.08 18.67; H300 11.87 12.70 17.09; H301 10.97 13.14 18.55; C302 10.17 10.54 19.21; H303 11.03 10.27 19.82; H304 9.58 11.27 19.77; H305 9.55 9.64 19.10; H306 11.18 10.35 17.33; H307 9.72 11.95 16.07; H308 8.75 12.21 17.52; H309 7.70 10.14 15.07; H310 9.13 8.63 16.40; H311 7.04 9.71 17.32", "the saddle": "Si23 7.80 10.68 13.52; Si24 11.44 10.54 13.94; Si27 7.76 13.18 13.53; Si28 11.46 13.09 13.58; Si54 5.75 9.85 12.59; Si55 9.72 9.84 12.45; Si56 13.37 9.88 12.61; Ge295 9.18 10.03 16.55; C296 10.24 11.54 17.21; C297 11.66 11.12 17.59; C298 12.57 12.33 17.69; H299 13.59 12.04 17.97; H300 12.63 12.86 16.74; H301 12.20 13.04 18.44; C302 11.67 10.31 18.88; H303 12.67 9.97 19.12; H304 11.31 10.92 19.72; H305 11.02 9.43 18.82; H306 12.05 10.48 16.78; H307 10.25 12.30 16.43; H308 9.71 11.96 18.07; H309 8.41 10.27 15.06; H310 9.85 8.67 16.54; H311 7.83 9.92 17.28", "the path's end": "Si23 7.71 10.63 13.73; Si24 11.51 10.61 13.76; Si27 7.75 13.13 13.57; Si28 11.47 13.12 13.57; Si54 5.77 9.88 12.56; Si55 9.62 9.85 12.53; Si56 13.45 9.88 12.56; Ge295 11.44 9.84 16.02; C296 11.96 11.29 17.25; C297 13.43 11.71 17.17; C298 13.64 13.04 17.89; H299 14.68 13.35 17.87; H300 13.04 13.84 17.44; H301 13.33 12.96 18.94; C302 14.35 10.65 17.76; H303 15.40 10.95 17.67; H304 14.13 10.51 18.82; H305 14.23 9.68 17.26; H306 13.70 11.86 16.11; H307 11.31 12.13 17.00; H308 11.71 10.98 18.27; H309 7.71 10.14 15.14; H310 12.34 8.61 16.17; H311 10.01 9.40 16.35"}, "notes_on_the_results": {"doubts": ["At the saddle none of the step's own bonds is clearly forming or breaking: each is either well beyond a bond's length or little changed by the unstable mode, in which H303 moves most. So it's either a very loose saddle or that of another motion on the way, such as a group's turning. Values that rest on it are this path's, and a better path may lie lower."]}, "run_times": ["relaxations with the learned potential PET-MAD and D3(BJ) (294 atoms): 71 s on 8 vCPUs (AMD EPYC).", "r²SCAN+rVV10 relaxation in our DFT code, with the learned potential PET-MAD choosing the steps, 4 runs (294 atoms): 147 to 1,146 s each on 16 vCPUs (AMD EPYC, Intel Xeon).", "a run of our DFT code that needed more memory, 5 runs (294 to 311 atoms): 198 to 494 s each on 16 vCPUs (AMD EPYC, Intel Xeon).", "r²SCAN+rVV10 single point in our DFT code, with a search for lower electronic states, 11 runs (294 to 311 atoms): 301 to 1,131 s each on 32 vCPUs (AMD EPYC, AMD EPYC 9755, Intel Xeon).", "search for the step's paths with the learned potential PET-MAD and D3(BJ) (311 atoms): 5,167 s on 16 vCPUs (AMD EPYC).", "r²SCAN+rVV10 relaxation in our DFT code, with the learned potential PET-MAD choosing the steps, 4 runs (294 to 311 atoms): 670 to 1,705 s each on 32 vCPUs (AMD EPYC, Intel Xeon).", "r²SCAN+rVV10 relaxation of a molecule in our DFT code, with the learned potential PET-MAD choosing the steps (17 atoms): 28 s on 8 vCPUs (AMD EPYC).", "r²SCAN+rVV10 single point of a molecule in our DFT code, with a search for lower electronic states (17 atoms): 31 s on 8 vCPUs (AMD EPYC).", "r²SCAN+rVV10 search for saddles and their ends in our DFT code, with the learned potential PET-MAD choosing the steps (311 atoms): 14,798 s on 32 vCPUs (Intel Xeon).", "rev-vdW-DF2 single point of a molecule in our DFT code, with a search for lower electronic states (17 atoms): 20 s on 8 vCPUs (AMD EPYC).", "RPBE single point of a molecule in our DFT code, with a search for lower electronic states (17 atoms): 12 s on 8 vCPUs (AMD EPYC).", "HSE06-D3(BJ) single point of a molecule in our DFT code, with a search for lower electronic states (17 atoms): 27 s on 8 vCPUs (AMD EPYC).", "rev-vdW-DF2 single point in our DFT code, with a search for lower electronic states (294 atoms): 309 s on 32 vCPUs (AMD EPYC).", "RPBE single point in our DFT code, with a search for lower electronic states (294 atoms): 213 s on 32 vCPUs (AMD EPYC).", "HSE06-D3(BJ) single point in our DFT code, with a search for lower electronic states (294 atoms): 51 s on one H200.", "rev-vdW-DF2 single points on 3 structures in our DFT code, with a search for lower electronic states (311 atoms): 1,026 s on 32 vCPUs (Intel Xeon).", "RPBE single points on 3 structures in our DFT code, with a search for lower electronic states (311 atoms): 959 s on 16 vCPUs (AMD EPYC).", "HSE06-D3(BJ) single points on 3 structures in our DFT code, with a search for lower electronic states (311 atoms): 11,196 s on 32 vCPUs (Intel Xeon).", "r²SCAN+rVV10 force constants by finite differences in our DFT code, 3 runs (311 atoms): 2,984 to 5,890 s each on 16 vCPUs (AMD EPYC, Intel Xeon).", "r²SCAN+rVV10 force constants by finite differences in our DFT code (17 atoms): 189 s on 8 vCPUs (AMD EPYC).", "r²SCAN+rVV10 force constants by finite differences in our DFT code (294 atoms): 4,057 s on 32 vCPUs (AMD EPYC)."]}